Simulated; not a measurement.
{"material": "amorphous SiO₂/largely crystalline HfO₂ with an oxide layer of 75% Rb and 25% Ti", "family": "dipole layers between amorphous silica and largely crystalline hafnia", "design": {"dopant": "Ti", "codopant": "Rb", "share": 75}, "added_cations_1e14_per_cm2": {"Rb": 5.44, "Ti": 1.81}, "method": "Learned potentials made this structure. NEP89 quenched the two films, and PET-MAD relaxed them, and then, with every mass set to 25 u, melted the middle of the stack at 5000 K, held it at 3200 K for 4.5 ps, cooled it to 1400 K in 9 ps and then to 100 K, and relaxed it. r²SCAN at 500 eV (PAW, Γ point, dipole correction) then relaxed it for up to 12 steps, towards 0.12 eV/Å. Atoms tagged 0 stayed where the potentials put them, and those tagged 2 moved as one body. The undoped stacks' and crystalline oxides' values were calculated beforehand in the DFT code, with the same PAW files. A threshold shift is the vacuum step of a blank, which is the same stack with a layer of HfO₂, less this stack's.", "check_against_measurements": "This method missed its check: for six elements, differences between mean shifts were 0.32 V off, where 0.25 was allowed and predicting no change gives 0.44. That supports a large change's direction, and not its size. The other quantities are unchecked. No measured shift was compared for Rb. Measured with Ti alone, in other stacks: about +0.25 V for 1 nm of its oxide (Maeng et al., Applied Physics Letters 96, 082905, 2010).", "limits": "There is no silicon channel, gate metal or fixed charge, and the layer was put at the interface by hand. The potentials have no explicit long-range electrostatics. PET-MAD's energies favour large dipoles more than r²SCAN's do, so it probably exaggerates differences between layers. The slab's free faces can set its gap. The melt's height is fixed by an assumed volume for each oxide, which the added thickness mostly repeats.", "note": "This is one small glass. Its step scatters from glass to glass by 0.6 to 1.2 V, depending on the layer, so only the mean of many is a prediction. A state's shares are as the DFT code divides it among the atoms, and another division would give other shares.", "zero_of_the_shifts": "The blank only adds HfO₂ to HfO₂, which should shift nothing, yet its vacuum step lies 0.26 ± 0.05 V from that of the stack with no layer, for an unknown cause. So the zero of these shifts is unsure by about that much, and those from the blank were mostly more negative than the measured ones.", "threshold_shift_of_all_cells_V": {"mean": -1.564, "standard_error": 0.106, "cells": 126, "mean_from_the_stack_with_no_layer": -1.302}, "r2SCAN": {"vacuum_step_hafnia_less_silica_eV": -1.338, "slab_gap_eV": 3.296, "highest_filled_state_shares": {"O": 0.94, "Si": 0.05, "Hf": 0.0, "Rb": 0.02, "Ti": 0.0}, "lowest_empty_state_shares": {"O": 0.36, "Si": 0.0, "Hf": 0.42, "Rb": 0.0, "Ti": 0.22}, "threshold_shift_V": -0.28, "largest_force_left_eV_per_angstrom": 0.089, "dopants": {"Rb": {"effective_coordination_number": 5.54, "oxygen_bond_angstrom": 2.918, "share_of_its_oxygens_on_Si": 0.68, "share_of_its_oxygens_on_Hf": 0.35}, "Ti": {"effective_coordination_number": 3.79, "oxygen_bond_angstrom": 1.82, "share_of_its_oxygens_on_Si": 0.33, "share_of_its_oxygens_on_Hf": 0.56}}, "Si_O_Si_bridges": 45, "oxygens_on_one_Si": 7, "O_O_bonds": 0}, "structure_from_the_learned_potentials": {"cell_angstrom": [10.5, 10.5, 30.0], "elements": "O O O O O O Si Si O Si Si O Si Si O O O Si O O O O O Si O Si O O O O O O Si O O Si Si Si O Si O O O O Si O O O Si O O Si Si Si O Si O O O Si O Si O O O Si O O O Si O O O Hf O Hf O O Hf O O O O O Hf Hf O O O O O O Hf O Hf O O O O Hf O O O O O O Hf Hf Hf Hf O O Hf O O O Hf Hf O O O Hf O O O Hf Hf Hf O Hf O O O Hf Hf O O Hf O O O O O Hf O Rb O O O O Rb Rb O Rb O Rb Ti Ti Rb", "tags": "010010110101110000001111100001100101110110010101000011100010001111111111211221122212122212112112111122211112121122222122212122222121121112112111111111111111111", "positions_angstrom": [[6.141, 8.973, 7.676], [9.877, 5.712, 10.837], [9.391, 1.949, 9.436], [10.166, 5.298, 6.63], [0.98, 7.559, 10.107], [6.963, 2.756, 8.789], [8.376, 3.213, 9.54], [1.396, 9.842, 12.585], [1.742, 6.793, 5.858], [3.779, 8.818, 10.889], [8.683, 5.002, 7.236], [8.806, 0.123, 11.545], [9.027, 4.811, 11.874], [4.028, 10.374, 13.35], [5.403, 3.307, 6.831], [3.148, 7.397, 8.035], [1.824, 9.548, 8.359], [3.17, 6.574, 6.63], [3.683, 3.306, 8.809], [4.172, 9.455, 9.425], [4.651, 9.547, 12.058], [10.139, 4.121, 12.849], [7.857, 8.306, 11.966], [2.978, 3.942, 10.134], [4.051, 7.233, 10.641], [0.199, 6.823, 6.38], [8.494, 9.266, 6.952], [4.538, 7.1, 5.902], [6.724, 8.22, 5.381], [2.433, 2.639, 10.888], [2.098, 3.409, 13.331], [7.877, 6.436, 7.015], [0.592, 8.653, 8.946], [1.808, 5.024, 9.824], [10.077, 9.801, 9.43], [9.028, 0.366, 9.999], [0.946, 6.084, 10.754], [8.299, 7.883, 15.782], [7.638, 0.006, 9.19], [7.0, 6.959, 12.38], [2.571, 9.708, 13.775], [3.407, 5.007, 6.882], [8.854, 4.558, 8.81], [1.539, 5.854, 12.27], [5.357, 8.448, 6.319], [8.039, 5.695, 12.776], [4.016, 9.436, 6.661], [6.523, 2.269, 13.487], [8.147, 7.855, 6.17], [7.968, 3.675, 6.551], [6.979, 1.038, 6.843], [7.304, 10.127, 7.664], [2.283, 2.11, 12.402], [5.047, 5.962, 10.268], [8.647, 8.177, 14.263], [4.506, 4.257, 7.797], [0.11, 7.644, 7.782], [5.345, 5.358, 8.711], [5.828, 7.036, 13.416], [3.329, 9.028, 8.11], [9.567, 7.525, 5.402], [6.842, 2.643, 7.179], [8.177, 3.647, 11.085], [8.242, 0.032, 13.895], [2.262, 9.298, 11.3], [8.787, 9.342, 12.884], [4.214, 4.688, 10.937], [1.148, 0.964, 12.466], [6.464, 6.326, 10.896], [1.08, 4.739, 13.426], [10.486, 9.155, 12.85], [3.683, 1.393, 12.826], [10.366, 3.619, 24.617], [4.954, 6.894, 20.245], [0.315, 7.76, 20.368], [10.364, 10.309, 23.092], [5.114, 9.191, 22.805], [5.158, 5.187, 19.068], [5.138, 3.762, 20.468], [5.114, 6.469, 22.605], [5.115, 3.939, 22.796], [6.862, 3.62, 24.615], [7.192, 2.63, 20.426], [8.614, 9.194, 22.799], [6.835, 2.398, 17.81], [6.864, 5.058, 23.086], [10.367, 6.425, 24.557], [10.362, 1.176, 24.569], [8.425, 6.067, 19.176], [1.613, 9.189, 22.8], [10.182, 5.304, 21.006], [1.695, 4.066, 19.668], [1.613, 7.717, 24.189], [3.374, 10.176, 21.002], [4.95, 0.725, 20.338], [8.615, 3.944, 22.803], [8.858, 8.706, 19.128], [1.7, 0.928, 19.375], [1.085, 6.313, 18.363], [6.928, 9.14, 18.519], [5.122, 1.218, 22.608], [8.614, 6.471, 22.603], [3.361, 8.865, 24.619], [6.824, 5.042, 21.035], [3.086, 7.628, 20.073], [6.827, 0.035, 20.978], [6.837, 5.596, 17.755], [1.614, 2.47, 24.194], [8.696, 7.354, 20.643], [5.114, 7.718, 24.192], [7.322, 1.626, 16.098], [7.376, 9.014, 16.566], [10.366, 5.056, 23.086], [3.365, 6.422, 24.561], [1.619, 6.466, 22.603], [10.362, 8.866, 24.616], [3.364, 10.303, 23.091], [1.607, 9.522, 20.12], [6.864, 6.426, 24.56], [6.865, 8.867, 24.618], [8.615, 1.224, 22.608], [1.598, 2.382, 20.61], [1.616, 3.937, 22.799], [8.177, 3.842, 18.233], [3.366, 3.616, 24.616], [3.365, 5.055, 23.086], [8.613, 7.721, 24.188], [5.116, 2.472, 24.19], [3.367, 1.174, 24.56], [8.616, 0.962, 20.438], [1.61, 1.217, 22.611], [7.924, 0.708, 18.574], [6.746, 7.906, 20.576], [6.864, 10.309, 23.093], [8.602, 4.156, 20.204], [5.843, 7.376, 18.277], [9.721, 7.836, 16.611], [8.615, 2.471, 24.194], [3.626, 5.245, 21.009], [9.904, 2.572, 20.423], [6.869, 1.177, 24.568], [3.643, 2.45, 20.923], [1.185, 9.113, 18.209], [1.633, 6.01, 20.268], [6.041, 4.048, 16.826], [4.996, 4.456, 13.857], [7.548, 6.457, 16.117], [5.142, 2.303, 18.958], [1.063, 5.182, 14.914], [10.333, 10.366, 20.985], [5.82, 1.444, 10.933], [8.762, 4.127, 15.197], [5.104, 10.443, 14.512], [9.975, 0.215, 16.263], [5.207, 10.077, 18.776], [4.612, 7.966, 15.646], [0.013, 7.773, 18.237], [6.776, 0.933, 14.49], [2.469, 4.247, 17.014]]}, "structure_after_r2SCAN": {"cell_angstrom": [10.5, 10.5, 30.0], "elements": "O O O O O O Si Si O Si Si O Si Si O O O Si O O O O O Si O Si O O O O O O Si O O Si Si Si O Si O O O O Si O O O Si O O Si Si Si O Si O O O Si O Si O O O Si O O O Si O O O Hf O Hf O O Hf O O O O O Hf Hf O O O O O O Hf O Hf O O O O Hf O O O O O O Hf Hf Hf Hf O O Hf O O O Hf Hf O O O Hf O O O Hf Hf Hf O Hf O O O Hf Hf O O Hf O O O O O Hf O Rb O O O O Rb Rb O Rb O Rb Ti Ti Rb", "tags": "010010110101110000001111100001100101110110010101000011100010001111111111211221122212122212112112111122211112121122222122212122222121121112112111111111111111111", "positions_angstrom": [[6.141, 8.973, 7.676], [9.898, 5.682, 10.832], [9.391, 1.949, 9.436], [10.166, 5.298, 6.63], [0.981, 7.558, 10.111], [6.963, 2.756, 8.789], [8.378, 3.212, 9.54], [1.44, 9.846, 12.605], [1.742, 6.793, 5.858], [3.804, 8.822, 10.895], [8.683, 5.002, 7.236], [8.821, 0.128, 11.553], [9.042, 4.797, 11.876], [4.076, 10.391, 13.355], [5.403, 3.307, 6.831], [3.148, 7.397, 8.035], [1.824, 9.548, 8.359], [3.17, 6.574, 6.63], [3.683, 3.306, 8.809], [4.172, 9.455, 9.425], [4.681, 9.57, 12.052], [10.138, 4.102, 12.864], [7.894, 8.324, 12.055], [3.005, 3.952, 10.142], [4.073, 7.237, 10.649], [0.199, 6.823, 6.38], [8.494, 9.266, 6.952], [4.538, 7.1, 5.902], [6.724, 8.22, 5.381], [2.47, 2.653, 10.912], [2.1, 3.414, 13.357], [7.877, 6.436, 7.015], [0.592, 8.653, 8.946], [1.84, 5.036, 9.837], [10.077, 9.801, 9.43], [9.03, 0.367, 10.005], [0.959, 6.082, 10.763], [8.408, 8.123, 15.909], [7.638, 0.006, 9.19], [7.027, 6.967, 12.394], [2.625, 9.719, 13.785], [3.407, 5.007, 6.882], [8.854, 4.558, 8.81], [1.534, 5.848, 12.287], [5.357, 8.448, 6.319], [8.071, 5.707, 12.775], [4.016, 9.436, 6.661], [6.52, 2.274, 13.453], [8.147, 7.855, 6.17], [7.968, 3.675, 6.551], [6.979, 1.038, 6.843], [7.304, 10.127, 7.664], [2.314, 2.124, 12.423], [5.072, 5.968, 10.274], [8.713, 8.301, 14.365], [4.506, 4.257, 7.797], [0.11, 7.644, 7.782], [5.345, 5.358, 8.711], [5.859, 7.02, 13.435], [3.329, 9.028, 8.11], [9.567, 7.525, 5.402], [6.842, 2.643, 7.179], [8.178, 3.646, 11.086], [8.298, 0.126, 13.921], [2.286, 9.282, 11.315], [8.827, 9.388, 12.944], [4.246, 4.689, 10.944], [1.192, 0.967, 12.474], [6.488, 6.356, 10.9], [1.072, 4.734, 13.441], [10.522, 9.179, 12.866], [3.717, 1.417, 12.86], [10.476, 3.967, 24.753], [5.063, 7.189, 20.364], [0.408, 8.076, 20.47], [10.474, 10.658, 23.227], [5.224, 9.539, 22.94], [5.267, 5.455, 19.201], [5.275, 4.058, 20.622], [5.223, 6.817, 22.741], [5.225, 4.288, 22.931], [6.972, 3.968, 24.75], [7.294, 2.981, 20.724], [8.724, 9.543, 22.934], [6.866, 2.657, 17.814], [6.974, 5.406, 23.221], [10.476, 6.774, 24.692], [10.472, 1.524, 24.704], [8.541, 6.349, 19.281], [1.723, 9.538, 22.936], [10.275, 5.634, 21.138], [1.804, 4.391, 19.808], [1.723, 8.065, 24.324], [3.48, 10.495, 21.144], [5.063, 1.027, 20.47], [8.725, 4.293, 22.938], [8.941, 9.019, 19.252], [1.833, 1.255, 19.514], [1.207, 6.637, 18.484], [7.013, 9.414, 18.624], [5.232, 1.567, 22.743], [8.724, 6.82, 22.738], [3.471, 9.214, 24.754], [6.928, 5.433, 21.164], [3.188, 7.938, 20.198], [6.933, 0.351, 21.117], [6.926, 5.846, 17.892], [1.724, 2.819, 24.329], [8.779, 7.647, 20.75], [5.223, 8.067, 24.327], [7.278, 1.816, 16.114], [7.481, 9.275, 16.662], [10.476, 5.404, 23.221], [3.474, 6.771, 24.696], [1.728, 6.815, 22.738], [10.472, 9.215, 24.751], [3.474, 10.652, 23.226], [1.709, 9.851, 20.255], [6.973, 6.774, 24.695], [6.974, 9.216, 24.753], [8.725, 1.572, 22.743], [1.708, 2.704, 20.748], [1.726, 4.286, 22.934], [8.176, 4.085, 18.395], [3.475, 3.965, 24.751], [3.475, 5.404, 23.221], [8.723, 8.07, 24.323], [5.226, 2.82, 24.325], [3.476, 1.523, 24.696], [8.701, 1.287, 20.569], [1.72, 1.566, 22.746], [7.99, 1.06, 18.704], [6.84, 8.228, 20.665], [6.974, 10.658, 23.228], [8.698, 4.454, 20.353], [5.939, 7.648, 18.39], [9.836, 8.139, 16.725], [8.724, 2.82, 24.33], [3.747, 5.57, 21.145], [10.002, 2.888, 20.518], [6.978, 1.525, 24.703], [3.756, 2.768, 21.045], [1.275, 9.448, 18.346], [1.74, 6.329, 20.39], [6.115, 4.333, 16.892], [4.997, 4.461, 13.883], [7.669, 6.706, 16.277], [5.302, 2.606, 19.11], [1.032, 5.192, 14.927], [10.439, 10.7, 21.116], [5.795, 1.469, 10.914], [8.759, 4.388, 15.225], [5.17, 10.455, 14.506], [10.04, 0.509, 16.364], [5.321, 10.389, 18.904], [4.745, 8.003, 15.685], [0.129, 8.093, 18.364], [6.816, 1.004, 14.517], [2.51, 4.54, 17.124]]}, "run_times": ["melt and quench of 2 cells with the learned potential PET-MAD, 64 runs (159 atoms): 2,963 to 5,869 s each on 4 vCPUs (AMD EPYC, Intel Xeon).", "r²SCAN relaxation, 126 runs (159 atoms): 98 to 1,283 s each on 16 vCPUs (AMD EPYC, Intel Xeon).", "HSE06 single point, 4 runs (159 atoms): 597 to 708 s each on 16 vCPUs (AMD EPYC)."]}